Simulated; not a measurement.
{"formula": "LaRhPdGa2", "space_group": "I-4m2", "property": "plasma frequency and Fermi velocity", "method": {"name": "r²SCAN", "program": "The DFT code and BoltzTraP2 26.3.1", "known_error": "In our tests on 28 metals, its plasma frequencies missed the measured ones by 13% in the median and were mostly too high, most of all in the magnets Fe and FeSn, at 1.7 and 2.6 times the measured."}, "notes": ["BoltzTraP2 interpolated the bands from 444 irreducible k-points. The sums over the Fermi surface are at 300 K, without spin–orbit coupling. The plasma frequency is Drude's, unscreened. All electrons are taken to have one mean free path λ, which isn't calculated. Correlations that make electrons heavier are left out."], "values": {"plasma_frequency_eV": 4.56, "rms_fermi_velocity_1e5_m_per_s": 5.04, "resistivity_times_mean_free_path_1e-16_ohm_m2": 13.6, "lowest_plasma_frequency_eV": 3.7, "highest_plasma_frequency_eV": 5.92, "resistivity_times_mean_free_path_along_best_axis_1e-16_ohm_m2": 8.85, "resistivity_times_mean_free_path_along_worst_axis_1e-16_ohm_m2": 18.5}, "structure": {"cell": {"a": 4.244, "c": 10.609}, "sites": [["La", "2a", 0, 0, 0], ["Rh", "2c", 0, 0.5, 0.25], ["Pd", "2d", 0, 0.5, 0.75], ["Ga", "4e", 0, 0, 0.3734]], "relaxed_in": "r²SCAN", "starting_structure": "a calculated one from the Alexandria database"}, "ground_state": {"method": "r²SCAN", "program": "dft", "energy_above_hull_meV_per_atom": 41, "magnetic_order": "none"}, "notes_on_the_results": {"notes": ["The plasma frequency is 3.70 eV in the ab plane and 5.92 along c, with a root mean square of 4.56. On their own k-mesh, these sums have 0.60 states per eV and atom at the Fermi level.", "The resistivity times λ is 18.5 × 10⁻¹⁶ Ω m² in the ab plane and 8.85 along c, with a harmonic mean of 13.6.", "The remaining notes are on the crystal's structure and ground state.", "The crystal lies 41 meV per atom above another structure of this formula, one from OQMD in space group P4/nmm."]}, "run_times": {"this_property": ["r²SCAN single point with band energies, 5 runs (5 atoms, 512 k-points): from 23 s (bands at 89 k-points) to 48 s (bands at 444 k-points) on 4 vCPUs (Intel Xeon), summing to 2.8 min.", "BoltzTraP2, band interpolation and Boltzmann transport, 3 runs (5 atoms, 4 bands): from 7 s (89 irreducible k-points) to 8 s (444 irreducible k-points) on 4 vCPUs (AMD EPYC), summing to 23 s.", "Together these used 13 vCPU-minutes."]}}